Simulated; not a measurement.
{"series": "SiH3OCH3* → SiH2OCH3* + H*, on the clean faces of conductors", "what_changes": "the face", "about": "These values are gathered from the members' own records, and the series may have further members that aren't given here. A pair of members is compared in the methods that have both. The methods disagree on it if two put it in opposite orders, each by more than any stated margin, and it's otherwise too close to tell if one is within that margin. Signs are counted likewise. A percentage is null where the mean size is within the margin. Agreement between methods doesn't show that they're right.", "quantities": [{"quantity": "the reaction's energy, in eV", "methods_and_checks": ["Plane-wave PAW DFT. rev-vdW-DF2 made the structures and vibrations, from starts that learned potentials proposed, and r²SCAN+rVV10, optB88-vdW and RPBE are single points on those structures. optB88-vdW is close kin to rev-vdW-DF2, so their agreement shows little, and RPBE has no dispersion, so it binds large fragments too weakly. A star marks what is adsorbed. Each fragment is alone in its cell on a clean face, where a film that grows is crowded and rough. Energies are electronic, with no zero-point energy unless they say so. Against 9 binding energies of H, O and small molecules on Ru, Rh and Ir, derived from measurements, the mean absolute error was 0.33 eV (29% of the mean size) in rev-vdW-DF2, 0.49 (43%) in r²SCAN+rVV10, 0.33 (29%) in optB88-vdW and 0.29 (25%) in RPBE. In rev-vdW-DF2, all of them were too strong. RPBE's error is mostly that of NH₃ and two alkanes, which it binds too weakly or not at all. In rev-vdW-DF2, 7 differences between them of over 0.2 eV (0.61 on average) were 25% off, and 100% had the right sign. So rev-vdW-DF2 missed our pass mark (0.2 eV and 25%, with differences under 50% off and 85% right in sign). Trends between faces are barely tested. No measured case had a halogen, a precursor or a large ligand, or was on Mo or a compound."], "members": [{"member": "HfSi(210)", "rev-vdW-DF2": -0.08, "r²SCAN+rVV10": -0.09, "optB88-vdW": -0.02, "RPBE": 0.04}, {"member": "NbSi₂(10-12)", "note": "SiH2OCH3* moves an atom of the slab by 1.21 Å, so it doesn't simply lie on the face as that was cut.", "rev-vdW-DF2": -0.6, "r²SCAN+rVV10": -0.62, "optB88-vdW": -0.68, "RPBE": -0.49}, {"member": "TaSi₂(10-12)", "note": "SiH2OCH3* moves an atom of the slab by 1.19 Å, so it doesn't simply lie on the face as that was cut.", "rev-vdW-DF2": -0.53, "r²SCAN+rVV10": -0.6, "optB88-vdW": -0.5, "RPBE": -0.45}, {"member": "ZrSi₂(021)", "rev-vdW-DF2": -1.06, "r²SCAN+rVV10": -1.13, "optB88-vdW": -1.16, "RPBE": -1.16}], "agreement": {"margin": 0.05, "all methods but RPBE": {"on_each_member's_sign": {"agree": 3, "disagree": 0, "too_close_to_tell": 1}, "on_each_pair's_order": {"agree": 5, "disagree": 0, "too_close_to_tell": 1}}, "all methods": {"on_each_member's_sign": {"agree": 3, "disagree": 0, "too_close_to_tell": 1}, "on_each_pair's_order": {"agree": 5, "disagree": 0, "too_close_to_tell": 1}}, "r²SCAN+rVV10 against rev-vdW-DF2": {"on_each_member's_sign": {"agree": 4, "disagree": 0}, "on_each_pair's_order": {"agree": 5, "disagree": 0, "too_close_to_tell": 1}, "mean_difference": -0.0425, "mean_absolute_difference_as_percent_of_the_mean_size": 7.5, "mean_absolute_difference_in_changes_between_members_as_percent_of_their_mean_size": 7.6}, "optB88-vdW against rev-vdW-DF2": {"on_each_member's_sign": {"agree": 3, "disagree": 0, "too_close_to_tell": 1}, "on_each_pair's_order": {"agree": 6, "disagree": 0}, "mean_difference": -0.0225, "mean_absolute_difference_as_percent_of_the_mean_size": 11.9, "mean_absolute_difference_in_changes_between_members_as_percent_of_their_mean_size": 19.6}, "RPBE against rev-vdW-DF2": {"on_each_member's_sign": {"agree": 3, "disagree": 0, "too_close_to_tell": 1}, "on_each_pair's_order": {"agree": 5, "disagree": 0, "too_close_to_tell": 1}, "mean_difference": 0.0525, "mean_absolute_difference_as_percent_of_the_mean_size": 18.1, "mean_absolute_difference_in_changes_between_members_as_percent_of_their_mean_size": 22.9}}}, {"quantity": "the barrier, as the rise from the reactants to the highest of them, the top and the products, in eV", "methods_and_checks": ["Plane-wave PAW DFT. rev-vdW-DF2 made the structures and vibrations, from starts that learned potentials proposed, and r²SCAN+rVV10, optB88-vdW and RPBE are single points on those structures. optB88-vdW is close kin to rev-vdW-DF2, so their agreement shows little, and RPBE has no dispersion, so it binds large fragments too weakly. A star marks what is adsorbed. Each fragment is alone in its cell on a clean face, where a film that grows is crowded and rough. Energies are electronic, with no zero-point energy unless they say so. Against 15 barriers of small molecules on Ru, Rh, Ir and NiAl, derived from measurements (three are those of functionals that match molecular beams, one of them RPBE), the mean absolute error was 0.41 eV (46% of the mean size) in rev-vdW-DF2, 0.50 (55%) in r²SCAN+rVV10, 0.35 (39%) in optB88-vdW and 0.16 (18%) in RPBE. On average rev-vdW-DF2 put the 7 from the gas 0.56 eV (77%) too low, the 5 splittings on the surface 0.29 eV (31%) too low and the 3 recombinations 0.28 eV (22%) too high. In rev-vdW-DF2, 29 differences between them of over 0.2 eV (0.87 on average) were 58% off, and 86% had the right sign. So rev-vdW-DF2 missed our pass mark (0.2 eV and 25%, with differences under 50% off and 85% right in sign). RPBE met it. Trends between faces are barely tested. No measured case had a halogen, a precursor or a large ligand, or was on Mo or a silicide."], "members": [{"member": "HfSi(210)", "rev-vdW-DF2": 0.15, "r²SCAN+rVV10": 0.19, "optB88-vdW": 0.16, "RPBE": 0.16}, {"member": "NbSi₂(10-12)", "note": "SiH2OCH3* moves an atom of the slab by 1.21 Å, so it doesn't simply lie on the face as that was cut.", "rev-vdW-DF2": 0.03, "r²SCAN+rVV10": 0.02, "optB88-vdW": 0.04, "RPBE": 0.04}, {"member": "TaSi₂(10-12)", "note": "SiH2OCH3* moves an atom of the slab by 1.19 Å, so it doesn't simply lie on the face as that was cut.", "rev-vdW-DF2": 0.1, "r²SCAN+rVV10": 0.06, "optB88-vdW": 0.2, "RPBE": 0.07}, {"member": "ZrSi₂(021)", "r²SCAN+rVV10": 0.43, "optB88-vdW": 0.23, "RPBE": 0.25}]}]}